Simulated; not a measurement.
{"material": "amorphous SiO₂/largely crystalline HfO₂ with an oxide layer of 75% Tb and 25% Mg", "family": "dipole layers between amorphous silica and largely crystalline hafnia", "design": {"dopant": "Tb", "codopant": "Mg", "share": 25}, "added_cations_1e14_per_cm2": {"Mg": 1.81, "Tb": 5.44}, "method": "Learned potentials made this structure. NEP89 quenched the two films, and PET-MAD relaxed them, and then, with every mass set to 25 u, melted the middle of the stack at 5000 K, held it at 3200 K for 4.5 ps, cooled it to 1400 K in 9 ps and then to 100 K, and relaxed it. r²SCAN in our DFT code at 500 eV (PAW, Γ point, dipole correction) then relaxed it for up to 12 steps, towards 0.12 eV/Å. Atoms tagged 0 stayed where the potentials put them, and those tagged 2 moved as one body. The undoped stacks' and crystalline oxides' values were calculated beforehand in our DFT code, with the same PAW files. A threshold shift is the vacuum step of a blank, which is the same stack with a layer of HfO₂, less this stack's. The learned potential is poor for open 4f shells, so it melted Y in place of Tb, and only the DFT relaxation tells the two apart. There Tb is trivalent, with its 4f electrons held in the core, so their levels are left out of the gap.", "check_against_measurements": {"summary": "This method missed its check against measured shifts twice. At first, against the stack with no layer, only three of La, Al, Y, Mg and Sc had the right sign, where four were asked. The blank was brought in after that, and Ti, Ta, Sr and three lanthanides were tried, the last with Y standing in for them in the melt. Differences between layers were then 0.32 V off (root mean square), where 0.25 was allowed and predicting no change gives 0.44. Against the blank, ten of the 11 shifts were too negative, and two of the three measured as positive weren't reproduced. The most negative shift was about twice the largest reported for it, and for the four new elements with negative measured shifts, differences were no better than predicting none. So the check supports a large change's direction, and not its size. Most measured doses are unknown, and two values are inferred from abstracts. The other elements, and the gap, thickness and energy, are unchecked.", "properties": {"threshold shift": {"bar": "missed, with differences between layers 0.32 V off, where 0.25 was allowed and predicting no change gives 0.44, and two of three measured positive shifts not reproduced", "least_change_taken_as_resolved": "0.75 V"}}}, "limits": "There is no silicon channel, gate metal or fixed charge, and the layer was put at the interface by hand. The potentials have no explicit long-range electrostatics. PET-MAD's energies favour large dipoles more than r²SCAN's do, so it probably exaggerates differences between layers. The slab's free faces can set its gap. The melt's height is fixed by an assumed volume for each oxide, which the added thickness mostly repeats.", "caution": "Some of these results are doubtful; see the notes after them.", "zero_of_the_shifts": "The blank only adds HfO₂ to HfO₂, which should shift nothing, yet its vacuum step lies 0.26 ± 0.05 V from that of the stack with no layer, for an unknown cause. So the zero of these shifts is unsure by about that much, and those from the blank were mostly more negative than the measured ones.", "cells": 128, "threshold_shift_V": {"mean": -0.389, "standard_error": 0.071}, "added_thickness_angstrom": {"mean": 2.317, "standard_error": 0.022}, "slab_gap_r2SCAN_plus_HSE06_opening_eV": {"mean": 4.958, "standard_error": 0.043}, "energy_per_cation_from_crystalline_oxide_eV": {"mean": -0.027, "standard_error": 0.03}, "single_cells_shifts_V": [0.73, -0.14, -0.51, -1.72, -1.1, -0.33, -1.7, 0.21, -1.02, -0.48, -1.36, -0.47, -2.64, -0.15, -0.13, -0.67, -0.21, -0.9, -0.27, 0.11, -1.74, -1.08, -0.23, 0.09, 0.54, 0.61, -1.77, -0.19, -0.92, -0.17, 0.04, -1.5, -0.0, -0.0, 0.14, -0.25, -0.53, -0.49, 1.47, 0.27, -0.59, 0.4, 0.14, -1.92, -1.21, 0.85, 1.26, 0.05, -0.29, -2.66, 0.19, -0.25, -1.42, -0.13, -0.46, -0.04, -0.4, -1.81, -0.21, -0.75, 0.13, -0.69, 0.42, -1.26, -0.01, 0.47, -0.24, 0.21, -0.13, 0.17, -1.16, 1.99, 0.68, -1.49, -0.49, -1.4, -0.6, -1.25, 0.16, 0.45, -0.71, -0.02, -0.2, -0.89, 1.09, -0.36, 0.35, 0.05, 0.28, -0.36, 0.86, -0.88, 0.52, -0.93, 0.2, -0.81, -0.45, 0.16, -0.45, -0.89, -0.44, -2.04, -1.75, -0.58, -0.38, -0.57, -0.83, -0.65, 0.24, -0.43, -0.12, -1.02, -1.18, 0.05, 0.49, -1.49, -0.58, -0.24, -1.8, -0.19, -0.87, 0.17, -0.83, -0.91, 0.24, -0.48, 1.48, 0.16], "report": "Means over 128 cells, each ± its standard error. Of its oxygens, 54% also bind Si and 51% Hf. Its depths have a standard deviation of 2.6 Å.\nTb: effective coordination number 5.3, with Tb–O bonds of 2.28 Å. Of its oxygens, 46% also bind Si and 60% Hf. Its depths have a standard deviation of 1.9 Å.\nAgainst the stack with no layer, Si–O–Si bridges change by −2.8 ± 0.2 a cell, and oxygens on just one Si by +5.7 ± 0.4. Against the blank, whose HfO₂ itself opens about two bridges, they change by −0.8 ± 0.2 and +1.6 ± 0.4.\nCells with an O–O bond: 1.\nThickness added to the stack with no layer: +2.32 ± 0.02 Å. The melt was held 2.44 Å taller, by an assumed 33.6 Å³ for each added cation with its oxygen, so this thickness mostly repeats an input.\nGap of the whole slab: 4.96 ± 0.04 eV, against 5.09 in the blank. It is r²SCAN's mean of 3.92 eV, plus the 1.04 eV that HSE06 adds in 4 of the cells.\nIn r²SCAN the highest filled state lies 95% on O, with 29% in the two unmelted outer layers. In r²SCAN the lowest empty state lies 47% on O, 40% on Hf, 6% on Si, 5% on Tb, with 56% in the two unmelted outer layers. A state's shares are as our DFT code divides it among the atoms, and another division would give other shares.\nEnergy to take in a cation from MgO (space group 225, relaxed in r²SCAN in VASP) and Tb₂O₃ (space group 206, relaxed in r²SCAN in VASP): −0.03 ± 0.03 eV. It includes what the fast quench leaves in the glass.\nThe learned potential is poor for open 4f shells, so it melted Y in place of Tb, and only the DFT relaxation tells the two apart. There Tb is trivalent, with its 4f electrons held in the core, so their levels are left out of the gap.\nr²SCAN's root mean square force on the melted atoms was 0.21 eV/Å before it relaxed them. The largest force left in a cell has a median of 0.10 eV/Å, and is at most 2.19.", "notes_on_the_results": {"known_limit": "Where our DFT code holds a lanthanide's 4f shell in the core, it uses pslibrary's PAW files with an added f projector. That projector was set by agreement with VASP, so a repeat in VASP isn't wholly independent. "}, "run_times": ["melt and quench of 2 cells with the learned potential PET-MAD, 64 runs (163 atoms): 2,876 to 5,284 s each on 4 vCPUs (AMD EPYC, Intel Xeon).", "r²SCAN relaxation in our DFT code, 128 runs (163 atoms): 132 to 1,214 s each on 16 vCPUs (AMD EPYC, Intel Xeon).", "HSE06 single point in our DFT code, 4 runs (163 atoms): 536 to 1,090 s each on 16 vCPUs (AMD EPYC, Intel Xeon)."]}